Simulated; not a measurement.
{"formula": "BaY2O4", "space_group": "Fd-3m", "property": "band gap", "method": {"name": "HSE06, without phonons or spin–orbit coupling, but for the values that name the coupling", "program": "dft"}, "caution": "The crystal's structure or ground state is in some doubt; see the notes after the results.", "structure": {"origin_choice": 2, "cell": {"a": 9.956}, "sites": [["Ba", "8a", 0.125, 0.125, 0.125], ["Y", "16d", 0.5, 0.5, 0.5], ["O", "32e", 0.2706, 0.2706, 0.2706]], "relaxed_in": "r²SCAN", "starting_structure": "a calculated one from the Open Quantum Materials Database"}, "values": {"band_gap_eV": 4.81, "gap_type": "indirect", "valence_top_at": "X", "conduction_bottom_at": "Γ", "least_direct_gap_eV": 5.24, "least_direct_gap_at": "Γ", "band_gap_with_spin_orbit_eV": 4.81}, "ground_state": {"method": "r²SCAN", "program": "dft", "energy_above_hull_meV_per_atom": 31, "band_gap_eV": 3.89, "magnetic_order": "none"}, "notes_on_the_results": {"notes": ["Spin–orbit coupling doesn't change the gap in r²SCAN on this structure, and so is taken not to change HSE06's.", "The remaining notes are on the crystal's structure and ground state.", "The crystal lies 31 meV per atom above another structure of this formula, one from the Materials Project in space group Pnma."], "on_the_method": {"known_error": "In our tests on crystals other than halides to which it gave 4 to 6 eV, HSE06 missed 14 measured band gaps by 0.4 eV on average, nearly always too narrow, and 28 edges of absorption by as much, either way."}}, "run_times": {"this_property": ["HSE06 single point with band energies (14 atoms, 3×3×3 k-mesh, bands at 3 k-points): 13 s on 16 vCPUs (AMD EPYC).", "r²SCAN+SOC single point with band energies (14 atoms, 4×4×4 k-mesh, with a search for the band edges over many further k-points): 8 s on 16 vCPUs (AMD EPYC).", "Together these used 5.6 vCPU-minutes.", "Of these, the runs added for a study of the band edges with spin–orbit coupling (methods run: r²SCAN+SOC) used 2.1 vCPU-minutes.", "A calculation may also rest on runs that weren't added for it."]}}